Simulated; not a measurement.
{"title": "Pt dissolved in TiSi₂", "series": ["Guests in TiSi₂, between the sites", "Guests in TiSi₂, on the Si site", "Guests in TiSi₂, on the Ti site", "Pt in silicides, between the sites", "Pt in silicides, on a metal's site", "Pt in silicides, on a non-metal's site"], "method": "Plane-wave PAW DFT in our DFT code, in a neutral periodic cell of the ideal crystal, of fixed size, at 0 K, with no zero-point energy or spin–orbit coupling. The learned potential PET-OMat-S 1.0 proposed starting structures, and gives none of the values. r²SCAN relaxed them with quicker settings: a 2×2×2 k-mesh, a smearing of 0.2 eV, coarser grids, larger cores for a host's late metals, and plane waves that fade out around 390 eV. r²SCAN's energies are single points at those structures, on a 6×6×5 mesh (interpolated from a coarser one) with that cutoff at 570 eV and a search for lower electronic and magnetic states, and are extrapolated from a smearing of 0.1 eV to none. PBEsol, RPBE and optB86b-vdW gave single points on the coarse mesh, with spin only where r²SCAN has moments and with those structures stretched to each one's own lattice, and take r²SCAN's correction for the mesh.", "definitions": "A solution energy is that of putting one guest atom in the crystal, and is positive where that costs energy. The guest comes from face-centred cubic Pt. A removed host atom goes to a reservoir at either of two limits. Each is where the host meets that pure element (hexagonal close-packed Ti; diamond-cubic Si) or, if that comes first, where the other element's vacancies cost nothing. Each method has its own limits, which are named as in r²SCAN. These are outer bounds, which ignore antisites, the host's other compounds and any that the guest would form. A relaxation volume is by how much the defect would swell the crystal at a fixed shape (which the bulk modulus also assumes), from the cell's pressure. The strain energy is roughly what that swelling would take off the solution energy, and hasn't been taken off. A route's highest saddle includes the making of any vacancy, and so is its activation energy in equilibrium, along its easiest direction. Routes and sites that aren't listed aren't compared, and may be lower.", "known_errors": "These solution energies haven't been checked against measurements. Interstitials' barriers in compounds haven't been checked against measurements. In compounds, activation energies were on average 51% off the measured ones, and 9 of 10 were too high. That misses our mark for the values. In tests, a final mesh 1.6 times as dense moved 9 solution energies by 0.03 eV on average (0.9% of their size, and 0.06 eV at most). Cells of twice the size moved 15 solution energies by 0.05 eV on average (1.4% of their size, and 0.19 eV at most). VASP in our DFT code's place moved 9 solution energies by 0.01 eV on average (0.3% of their size, and 0.03 eV at most).", "doubts": ["Some of these results are doubtful; see the notes after them."], "host": {"name": "TiSi₂", "structure": "the C54 phase", "space_group": "Fddd (70)", "r²SCAN lattice constants, Å": [4.779, 8.227, 8.523], "r²SCAN bulk modulus, GPa": 151, "supercell": "96 sites, at least 11.85 Å from their images", "formation energy, eV per atom": {"r²SCAN": -0.53, "PBEsol": -0.67, "RPBE": -0.52, "optB86b-vdW": -0.55}, "r²SCAN mean Bader charges, e": {"Ti": 1.25, "Si": -0.62}, "r²SCAN chemical potentials, in eV from the pure elements'": {"Ti-rich": {"Ti": 0.0, "Si": -0.79}, "Si-rich": {"Ti": -1.59, "Si": 0.0}}}, "sites": {"on the Ti site": {"solution energy, eV": {"against pure Ti": {"r²SCAN": 1.31, "PBEsol": 1.2, "RPBE": 1.18, "optB86b-vdW": 1.24}, "Ti-rich": {"r²SCAN": 1.31, "PBEsol": 1.2, "RPBE": 1.18, "optB86b-vdW": 1.24}, "Si-rich": {"r²SCAN": -0.27, "PBEsol": -0.81, "RPBE": -0.37, "optB86b-vdW": -0.41}}, "agreement": "r²SCAN, PBEsol, RPBE and optB86b-vdW put its value against pure Ti from 1.18 to 1.31 eV, a spread of 10% of r²SCAN's value.", "in r²SCAN": {"guest's nearest atoms' distances, Å": {"Si": [2.57, 2.57, 2.57, 2.57, 2.86, 2.86, 2.87, 2.87, 2.93, 2.94], "Ti": [3.2, 3.2, 3.2, 3.2]}, "guest's Bader charge, e": -1.2, "guest's Bader volume, Å³": 20.8, "guest's moment, μB": 0.0, "relaxation volume, Å³": -1.5, "those distances in the perfect crystal, Å": {"Si": [2.55, 2.55, 2.55, 2.55, 2.74, 2.74, 2.74, 2.74, 2.78, 2.78], "Ti": [3.19, 3.19, 3.19, 3.19]}, "guest's distance from the site, Å": 0.0, "largest move of a host atom, Å": 0.16, "strain energy of the fixed cell, eV": 0.0, "atoms around the guest (x y z from it, Å)": "Si 1.22 0.79 -2.12; Si -1.22 -0.80 -2.12; Si -1.22 0.79 2.12; Si 1.22 -0.80 2.12; Si -2.49 1.41 -0.04; Si 2.49 1.41 0.04; Si 2.49 -1.42 -0.04; Si -2.49 -1.42 0.04; Si 0.00 2.93 0.00; Si 0.00 -2.94 0.00; Ti -1.18 2.07 -2.13; Ti 1.18 2.07 2.13; Ti 1.18 -2.08 -2.13; Ti -1.18 -2.08 2.13"}}, "on the Si site": {"solution energy, eV": {"against pure Si": {"r²SCAN": 0.68, "PBEsol": 0.9, "RPBE": 0.61, "optB86b-vdW": 0.68}, "Ti-rich": {"r²SCAN": -0.12, "PBEsol": -0.11, "RPBE": -0.17, "optB86b-vdW": -0.14}, "Si-rich": {"r²SCAN": 0.68, "PBEsol": 0.9, "RPBE": 0.61, "optB86b-vdW": 0.68}}, "agreement": "r²SCAN, PBEsol, RPBE and optB86b-vdW put its value against pure Si from 0.61 to 0.90 eV, a spread of 43% of r²SCAN's value.", "in r²SCAN": {"guest's nearest atoms' distances, Å": {"Si": [2.53, 2.53, 2.59, 2.76, 2.76, 3.15, 3.16, 3.25, 3.25], "Ti": [2.64, 2.64, 2.72, 2.72, 2.83]}, "guest's Bader charge, e": -1.43, "guest's Bader volume, Å³": 19.9, "guest's moment, μB": 0.0, "relaxation volume, Å³": 5.9, "those distances in the perfect crystal, Å": {"Si": [2.52, 2.52, 2.67, 2.79, 2.79, 3.19, 3.19, 3.19, 3.19], "Ti": [2.55, 2.55, 2.74, 2.74, 2.78]}, "guest's distance from the site, Å": 0.05, "largest move of a host atom, Å": 0.08, "strain energy of the fixed cell, eV": 0.01, "atoms around the guest (x y z from it, Å)": "Si 1.18 0.57 -2.16; Si -1.18 0.56 2.17; Si 0.00 2.59 0.00; Ti -1.21 -0.80 -2.20; Ti 1.21 -0.80 2.20; Ti 2.40 1.29 0.00; Ti -2.40 1.29 0.00; Si -2.34 -1.47 0.02; Si 2.34 -1.47 -0.02; Ti 0.00 -2.83 0.00; Si -1.18 1.99 -2.14; Si 1.18 1.99 2.15; Si 1.20 -2.13 -2.14; Si -1.20 -2.13 2.15"}}, "added, as an interstitial": {"solution energy, eV": {"r²SCAN": 1.34, "PBEsol": 1.76, "RPBE": 1.44, "optB86b-vdW": 1.52}, "agreement": "r²SCAN, PBEsol, RPBE and optB86b-vdW put it from 1.34 to 1.76 eV, a spread of 31% of r²SCAN's value.", "in r²SCAN": {"form": "The guest lies off the sites, 1.56 Å from the nearest. Empty or shared sites: Si (1.6 Å from the guest), Si (1.6 Å from the guest). An atom of Si lies off the sites, 2.23 Å from the guest. An atom of Si lies off the sites, 2.23 Å from the guest.", "guest's nearest atoms' distances, Å": {"Si": [2.23, 2.23, 2.29, 2.29], "Ti": [2.64, 2.64, 2.81, 2.81, 2.89]}, "guest's Bader charge, e": -2.92, "guest's Bader volume, Å³": 23.7, "guest's moment, μB": 0.0, "relaxation volume, Å³": 27.8, "atoms around the guest (x y z from it, Å)": "Si -1.87 -0.43 1.14; Si 1.87 0.43 1.14; Si 0.14 -1.62 -1.62; Si -0.14 1.61 -1.62; Ti 1.27 -2.21 0.71; Ti -1.27 2.21 0.71; Ti -2.42 0.00 -1.44; Ti 2.42 0.00 -1.44; Ti 0.00 0.00 2.89", "strain energy of the fixed cell, eV": 0.27}}}, "compared": {"Ti-rich": {"lowest of these sites": {"r²SCAN": "Si site", "PBEsol": "Si site", "RPBE": "Si site", "optB86b-vdW": "Si site"}, "each route's highest saddle over the guest on its lowest site, eV": {"as an interstitial": {"r²SCAN": 2.77, "PBEsol": 3.04, "RPBE": 2.77, "optB86b-vdW": 2.83}, "by Si vacancies": {"r²SCAN": 1.9, "PBEsol": 2.18, "RPBE": 1.8, "optB86b-vdW": 1.94}}, "lowest of these routes": {"r²SCAN": "by Si vacancies", "PBEsol": "by Si vacancies", "RPBE": "by Si vacancies", "optB86b-vdW": "by Si vacancies"}}, "Si-rich": {"lowest of these sites": {"r²SCAN": "Ti site", "PBEsol": "Ti site", "RPBE": "Ti site", "optB86b-vdW": "Ti site"}, "each route's highest saddle over the guest on its lowest site, eV": {"as an interstitial": {"r²SCAN": 2.93, "PBEsol": 3.74, "RPBE": 2.98, "optB86b-vdW": 3.1}, "by Si vacancies": {"r²SCAN": 3.64, "PBEsol": 4.88, "RPBE": 3.56, "optB86b-vdW": 3.86}}, "lowest of these routes": {"r²SCAN": "as an interstitial", "PBEsol": "as an interstitial", "RPBE": "as an interstitial", "optB86b-vdW": "as an interstitial"}}}, "notes_on_the_results": {"doubts": ["The route by Si vacancies has doubts, which its own record lists."]}, "run_times": ["r²SCAN relaxation of the perfect supercell, in our DFT code (96 atoms): 31 s on 16 vCPUs (AMD EPYC).", "r²SCAN single points at the full cutoff, on the fine mesh with a search for lower electronic states, and on the coarse mesh, in our DFT code, 6 runs (96 to 97 atoms): 588 to 918 s each on 16 vCPUs (AMD EPYC, Intel Xeon).", "single points in PBEsol, RPBE, optB86b-vdW, in our DFT code, 4 runs (96 to 97 atoms): 141 to 388 s each on 8 vCPUs (AMD EPYC, Intel Xeon).", "relaxations of a reference crystal or molecule in each functional, in our DFT code, 8 runs (1 to 8 atoms): 11 to 185 s each on 8 vCPUs (AMD EPYC, Intel Xeon).", "a search for single sites' forms with the learned potential PET-OMat-S 1.0, which only proposes structures, 2 runs (96 atoms): 40 to 47 s each on 4 vCPUs (AMD EPYC).", "r²SCAN relaxations of one site, in our DFT code, 2 runs (96 atoms): 50 to 60 s each on 8 vCPUs (AMD EPYC).", "a search for forms and paths with the learned potential PET-OMat-S 1.0, which only proposes structures (97 atoms): 1,125 s on 8 vCPUs (AMD EPYC).", "a stretch of the search for the lowest path, which is many r²SCAN relaxations and elastic bands, in our DFT code (97 atoms): 1,044 s on 16 vCPUs (Intel Xeon)."]}